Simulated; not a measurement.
{"material": "amorphous Ge₄₄Se₃₅Te₂₁", "nominal_atomic_percent": {"Ge": 44.0, "Se": 35.0, "Te": 21.0}, "how_its_cells_were_made": "A learned potential (a NEP) cooled 6 melts of about 100 atoms (starting temperature 1200 K) at 0.7 K/ps, under 0.3 GPa, and another, PET-MAD, annealed them. VASP, in r²SCAN+rVV10 without spin, then relaxed each glass's atoms and volume at 0 K. The melts were cooled under a load, which was chosen to bring six trial glasses near their measured densities. So fast a quench leaves more disorder than a real glass has, and the composition may really crystallise or unmix.", "cell": "Number 1 of 6. One cell's values scatter about the glass's.", "atoms_in_the_cell": {"Ge": 44, "Se": 35, "Te": 21}, "structure": {"method": "A learned potential's quench, last relaxed in r²SCAN+rVV10 by our DFT code.", "cubic_cell_side_angstrom": 14.256, "positions_angstrom": {"Ge": [[12.12, 11.48, 2.92], [6.25, 7.02, 4.04], [2.9, 4.06, 6.45], [14.09, 13.55, 8.65], [7.07, 11.98, 12.76], [6.89, 2.35, 4.69], [13.03, 2.33, 13.54], [12.94, 2.72, 10.95], [4.54, 11.49, 0.73], [12.65, 2.72, 8.12], [11.8, 8.12, 12.4], [13.84, 5.84, 9.19], [2.25, 6.4, 9.72], [12.88, 0.25, 4.94], [7.34, 7.99, 0.42], [4.04, 8.94, 0.9], [1.6, 5.47, 3.43], [8.24, 13.33, 10.65], [12.16, 6.19, 6.44], [10.1, 0.91, 2.44], [0.36, 7.95, 1.21], [13.62, 0.6, 1.07], [1.98, 3.52, 12.53], [3.64, 12.65, 7.86], [8.56, 10.15, 0.84], [7.76, 5.54, 2.59], [9.05, 0.49, 4.74], [8.07, 8.65, 7.11], [10.41, 8.3, 4.14], [11.57, 8.43, 8.67], [7.33, 13.36, 7.23], [7.26, 3.89, 0.83], [9.27, 2.49, 0.71], [9.23, 2.42, 8.33], [7.66, 2.54, 11.75], [1.08, 7.35, 13.14], [4.06, 3.69, 3.03], [14.05, 10.94, 12.44], [8.65, 9.44, 11.24], [4.66, 8.28, 5.68], [5.04, 7.3, 8.01], [2.98, 14.24, 13.9], [5.95, 1.04, 7.87], [0.21, 11.32, 5.56]], "Se": [[13.37, 6.35, 12.18], [0.25, 13.15, 3.89], [13.18, 11.66, 7.58], [1.76, 9.47, 12.29], [3.85, 2.17, 13.21], [6.71, 4.47, 12.81], [7.09, 3.12, 7.51], [14.01, 4.47, 7.0], [2.88, 5.91, 12.26], [8.38, 0.93, 13.34], [1.14, 2.94, 10.42], [8.49, 7.07, 5.36], [10.86, 6.19, 8.66], [14.22, 1.0, 6.84], [13.68, 7.95, 7.63], [7.0, 12.11, 1.01], [0.57, 3.79, 0.09], [1.93, 13.09, 9.58], [10.68, 3.31, 6.73], [7.27, 7.44, 8.98], [6.41, 9.98, 6.12], [9.61, 10.49, 3.01], [10.11, 9.87, 7.4], [8.69, 3.86, 4.0], [4.22, 12.49, 12.77], [7.33, 12.95, 4.89], [3.43, 8.48, 9.35], [6.04, 9.0, 2.48], [9.6, 11.06, 13.08], [1.85, 3.04, 3.67], [12.01, 9.76, 10.65], [3.52, 5.73, 1.91], [9.61, 3.25, 10.53], [5.15, 4.31, 5.09], [13.16, 9.62, 4.63]], "Te": [[12.64, 9.51, 0.31], [10.92, 12.82, 5.09], [3.39, 13.42, 2.11], [12.41, 0.04, 10.49], [6.16, 9.36, 12.48], [2.73, 10.94, 5.93], [9.47, 7.07, 12.33], [5.74, 2.02, 1.93], [6.93, 11.55, 9.09], [4.26, 4.86, 8.81], [9.98, 6.77, 1.95], [1.95, 9.44, 2.58], [0.61, 13.72, 13.04], [12.18, 2.29, 3.45], [2.11, 6.66, 5.67], [3.67, 0.96, 6.74], [11.04, 4.04, 13.96], [6.02, 0.81, 10.55], [9.66, 14.1, 8.21], [11.3, 13.48, 0.81], [13.44, 6.06, 2.55]]}}, "density": {"method": "The volume that VASP's r²SCAN+rVV10 gave after the learned potential's quench.", "known_error": "It was about 4% under the measured density in 32 chalcogenide glasses and films.", "g_per_cm3": 4.95}, "thermal_conductivity": {"method": "Calculated by the harmonic theory of Allen and Feldman, in r²SCAN+rVV10 without spin, by our plane-wave PAW DFT code. That relaxed the cell's atoms again at its volume, to 0.003 eV/Å, and found its force constants by perturbation theory, at 300 eV and Γ. They were interpolated to 4×4×4 wavevectors. The long-ranged forces of the Born charges are left out in this cell, where the filled and empty levels at that k-point, which may be a defect's, lie within 0.5 eV, and the levels there are smeared by 0.05 eV. A mode's diffusivity sums its couplings to the others by the heat flux, and we gave that sum's delta function a Gaussian's standard deviation of 0.38 meV, which is four spacings of the lower half of the modes. The modes have Bose–Einstein statistics, and the structure is frozen at every temperature. Anharmonicity, the long free paths of sound waves, any electrons' heat and a film's interfaces are left out.", "known_error": "It usually reads low, and it failed its check on changes. For about 35 chalcogenide glasses and films at room temperature, it gave a median of about 0.75 of the measured value, and 0.6 to 1.15 for eight in ten. Most bulk selenides read about 0.7, as did Ge₂Sb₂Te₅, the best-measured film, while one laboratory's films and two Te-rich glasses mostly read high. It followed the changes among bulk Ge–Ga–Se glasses, but among like tellurides it did worse than assuming none. Other temperatures are unchecked, and many such glasses soften or crystallise below 600 K.", "at_300_k_w_per_m_k": 0.159, "along_x_y_and_z_at_300_k_w_per_m_k": [0.165, 0.139, 0.172], "by_temperature_w_per_m_k": {"100 K": 0.145, "150 K": 0.153, "200 K": 0.156, "250 K": 0.158, "300 K": 0.159, "400 K": 0.16, "500 K": 0.16, "600 K": 0.16}}, "run_times": ["r²SCAN+rVV10 relaxation, perturbation theory and Allen–Feldman sums in our DFT code (100 atoms): 1,031 s on 16 vCPUs (AMD EPYC)."]}